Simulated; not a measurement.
{"formula": "TaZn7", "space_group": "Fm-3m", "property": "relaxed structure and formation energy", "method": {"name": "r²SCAN", "program": "dft", "known_error": "On alloys and other crystals with few anions or none in our tests, it missed measured formation enthalpies by 0.05 eV per atom and volumes by 1.5% on average. Its competing phases and elements may have used any of our builds. Put on one zero, their energies agreed within 0.13 meV per atom in nine of ten, but about one magnetic run in fifty ended in another state."}, "notes": ["A learned potential took the relaxation's first steps, and DFT finished it. No distortion of lower symmetry was looked for, except any that an order of spins or orbitals brings, so the crystal may be unstable against one.", "The values with spin–orbit coupling rest on a further run, with no atom moved. All the others leave it out.", "The hull is built from a list of measured and predicted phases of these elements, in the same method. Most of those were relaxed by a learned potential and then loosely by DFT, which in a few left the potential's cell as it was.", "In our tests the cohesive energies of 22 transition metals missed by 0.4 eV per atom on average, and a compound carries its elements' errors in proportion.", "The states at the Fermi level are averaged over about 0.1 eV.", "A label such as Zn1 counts that element's sites, in the structure's order.", "The formation energy is relative to bcc Ta and hcp Zn.", "Our list of phases has no other structure of this formula, so none was compared."], "values": {"formation_energy_eV_per_atom": -0.005, "energy_above_hull_meV_per_atom": 56, "cohesive_energy_eV_per_atom": 2.29, "band_gap_eV": 0.0, "states_at_fermi_level_per_eV_per_atom": 0.24, "unenhanced_sommerfeld_coefficient_mJ_per_K2_per_mol_of_atoms": 0.56, "density_g_per_cm3": 8.97, "volume_Å3_per_atom": 14.78, "magnetic_order": "none", "formation_energy_with_spin_orbit_eV_per_atom": -0.005, "band_gap_with_spin_orbit_eV": 0.0, "states_at_fermi_level_with_spin_orbit_per_eV_per_atom": 0.24, "dimensions_of_bonding": 3, "is_polar": false, "nearest_neighbours_Å": {"Ta–Zn": 2.75, "Zn–Zn": 2.75}, "neighbours": {"Ta": "12 Zn at 2.75 Å [cuboctahedron]", "Zn1": "12 Zn at 2.75 Å [cuboctahedron]", "Zn2": "2 Ta at 2.75 Å and 10 Zn at 2.75 Å [cuboctahedron]"}, "lowest_mixture_of_other_formulas": [{"formula": "TaZn16", "space_group": "Cmcm", "share_of_atoms": 0.759, "formation_energy_eV_per_atom": -0.029, "structure_is_by_analogy": true}, {"formula": "TaZn2", "space_group": "P6_3/mmc", "share_of_atoms": 0.241, "formation_energy_eV_per_atom": -0.16, "structure_is_from": "the Materials Project"}], "energy_above_that_mixture_meV_per_atom": 56}, "structure": {"cell": {"a": 7.791}, "sites": [["Ta", "4a", 0, 0, 0], ["Zn", "4b", 0.5, 0.5, 0.5], ["Zn", "24d", 0, 0.25, 0.25]], "relaxed_in": "r²SCAN", "before_relaxation": {"source": "a calculated one from the Alexandria database", "space_group": "Fm-3m", "cell": {"a": 7.908}, "sites": [["Ta", "4a", 0, 0, 0], ["Zn", "4b", 0.5, 0.5, 0.5], ["Zn", "24d", 0, 0.25, 0.25]]}}, "notes_on_the_results": {"notes": ["The relaxed crystal is itself among the listed phases, one from Alexandria.", "No lower state came from starting with parallel or opposed spins."]}, "run_times": {"relaxation_and_ground_state": ["The learned potential PET-MAD, first guess at the structure, which DFT may not use (8 atoms): 15 s on 4 vCPUs (AMD EPYC).", "r²SCAN single point, 8 runs (8 atoms): from 4 s (7×7×7 k-mesh, light settings) to 9 s (7×7×7 k-mesh, spin-polarised, light settings) on 4 vCPUs, summing to 53 s.", "r²SCAN single point, 2 runs (16 atoms, spin-polarised, light settings): 6 s (256 k-points) and 7 s (216 k-points) on 16 vCPUs (AMD EPYC).", "r²SCAN relaxation (8 atoms, 7×7×7 k-mesh, 4 steps): 8 s on 4 vCPUs (Intel Xeon).", "r²SCAN single point with band energies (8 atoms, 7×7×7 k-mesh, bands at 72 k-points): 8 s on 4 vCPUs (AMD EPYC).", "r²SCAN single point with density of states (8 atoms, 6×6×6 k-mesh, 12×12×12 k-mesh for the density of states): 9 s on 4 vCPUs (AMD EPYC).", "r²SCAN+SOC single point with density of states (8 atoms, 6×6×6 k-mesh, 12×12×12 k-mesh for the density of states): 9 s on 16 vCPUs (AMD EPYC).", "Together these used 12 vCPU-minutes."]}}